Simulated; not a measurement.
{"formula": "Na3PS4", "space_group": "P-42_1c", "property": "electronic permittivity and Born charges", "method": {"name": "HSE06 perturbation theory, with the ions held, on the structure from r²SCAN", "program": "dft", "known_error": "In our tests of HSE06 on 19 crystals without moments, the electronic permittivity was typically 2% from the measured one, and at worst 35% too low."}, "notes": ["The indices and the reflectance, at normal incidence, hold well below the gap and above the vibrations, and the polarisability is by Clausius and Mossotti's relation. A single permittivity is a mean over directions, and the single index and the reflectance follow from the mean electronic permittivity. The principal indices are listed lowest first, and the birefringence is their spread.", "Tensors have x along a and y in the plane of a and b, and a Born tensor is that of the atom at its site's listed position, with a row for each direction of the field. An element's sites are numbered in the structure's order.", "The structure's stability wasn't tested in HSE06.", "The remaining notes are on the crystal's structure and ground state.", "The gap in r²SCAN is typically 20 to 30% too narrow, by our tests."], "values": {"electronic_permittivity": 3.78, "refractive_index": 1.95, "principal_refractive_indices": [1.938, 1.948, 1.948], "birefringence": 0.01, "reflectance_below_the_gap": 0.103, "electronic_polarisability_Å3_per_formula_unit": 19.6, "electronic_permittivity_tensor": [[3.8, 0, 0], [0, 3.8, 0], [0, 0, 3.76]], "born_charges_e": [{"site": "Na1", "mean": 1.24, "tensor": [[1.12, 0.03, 0], [-0.03, 1.12, 0], [0, 0, 1.48]]}, {"site": "Na2", "mean": 1.17, "tensor": [[1.4, 0.05, 0], [-0.11, 1.08, 0], [0, 0, 1.05]]}, {"site": "P", "mean": 2.69, "tensor": [[2.71, -0.02, 0], [0.02, 2.71, 0], [0, 0, 2.64]]}, {"site": "S", "mean": -1.57, "tensor": [[-1.42, -0.33, 0.23], [-0.29, -1.73, 0.38], [0.23, 0.36, -1.56]]}]}, "structure": {"cell": {"a": 6.925, "c": 7.114}, "sites": [["Na", "2a", 0, 0, 0], ["Na", "4d", 0, 0.5, 0.0844], ["P", "2b", 0, 0, 0.5], ["S", "8e", 0.151, 0.1914, 0.3349]], "relaxed_in": "r²SCAN", "starting_structure": "a measured one from the Crystallography Open Database"}, "ground_state": {"method": "r²SCAN", "program": "dft", "energy_above_hull_meV_per_atom": 0, "magnetic_order": "none"}, "notes_on_the_results": {"notes": ["The remaining notes are on the crystal's structure and ground state.", "An estimate puts this formula's other structure higher. It rests on a stored DFT result in the DFT code's r²SCAN+rVV10, shifted by a fit to the scale of the DFT code's r²SCAN. Only the shift depends on a structure that a learned potential relaxed."]}, "run_times": {"this_property": ["HSE06 single point (16 atoms, 3×3×3 k-mesh): 11 s on 16 vCPUs (AMD EPYC).", "HSE06 DFPT permittivity and Born charges with their ground state (16 atoms, 3×3×3 k-mesh, further k-points of its own for the field's response): 28 s on 32 vCPUs (AMD EPYC).", "Together these used 18 vCPU-minutes."]}}